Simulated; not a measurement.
{"what": "the F 1s, Si 2p and O 1s XPS lines at a defect", "defect": "a vacancy of O", "passivant": "2 F", "place": "0.1 Å into the amorphous SiO₂ from interface 1, the upper (001) face of Si₀.₇₅Ge₀.₂₅ under SiO₂", "stack": "HfO₂/SiO₂ on Si₀.₇₅Ge₀.₂₅(001)", "series": ["XPS lines: the passivants of one O vacancy (at O99, a vacancy of O) in a stack of HfO₂/SiO₂ on Si₀.₇₅Ge₀.₂₅(001), by the passivant"], "model": "The clean cell has 289 atoms and is 10.9 × 10.9 Å in the plane. It repeats 16 Å of Si₀.₇₅Ge₀.₂₅, 6 Å of amorphous SiO₂, 10 Å of amorphous HfO₂ and 6 Å of amorphous SiO₂, with no vacuum. The cell is a periodic stack of 16 Å of Si₀.₇₅Ge₀.₂₅(001), at Si's r²SCAN lattice in the plane, and 10 Å of amorphous HfO₂, of about 9.5 g/cm³, with 6 Å of amorphous SiO₂ between them on each side. The alloy is ordered, and its outermost plane on each face is all Si. The channel's two faces have 24 Si–O and 4 Si–H bonds, and 2 Si–Si between their own atoms. The film has just enough oxygen to close every shell. The learned potentials NEP89 and PET-MAD melted the film and cooled it over about 160 ps, with restraints that kept the faces' chosen bonds, the layers and a small dipole, and kept it from crystallising. It was chosen from several such quenches for a clean gap and a weak field in the channel, in r²SCAN, as HfO₂/SiO₂ on Si(001), whose elements were then changed. r²SCAN made and undid 12 defects in it, to let it settle, and relaxed its atoms and its period. A real interface has many local structures, and this is only one model.", "method": "XPS binding energies by ΔSCF in VASP 6.6.1, with plane waves to 420 eV and PAW potentials, in the screened hybrid HSE06, the meta-GGA r²SCAN and the GGA PBEsol, each self-consistent. A binding energy is the total energy with one core electron taken from one atom, less the ground state's, with the atoms held. The valence electrons relax about the hole. The hole is spherical and has no spin, and the other core electrons are frozen, so there are no multiplets, spin–orbit splittings, satellites or widths. The structures were relaxed beforehand in our DFT code's HSE06. The runs have the one k-point (¼, ¼, ¼). The electron leaves the cell, and the hole's periodic images are removed by this study's own solution of Komsa and Pasquarello's model, with the layers' calculated optical permittivities. That leaves a lone hole at its nearest interface, with the thick layer on each side going on for ever, and with any layer of under 8.5 Å between them as it is. No layer has free carriers. The defect has the lowest form that a search found near its site, from starts that were built by rule or proposed by learned potentials. It's named as it was built, and its bonds show what it became. Only a few of the added and near atoms have a hole. Most near ones were picked for a bond to an added atom or for the largest change of their potential in our DFT code, so they aren't typical. Each charge has the spin that a search for lower electronic states found in our DFT code, and keeps it with the hole. Of the charges that stayed at the defect, those given are up to three that HSE06 has lowest as the Fermi level crosses the gap of Si₀.₇₅Ge₀.₂₅, with the one at its top, and the neutral one of a bare O vacancy. None under −4 was tried, and those over +4 only for some impurities and added protons. The defect's own images are removed by that model too, with static permittivities, and its cell is lined up with the clean stack at the far atoms. The PAW files are F, Ge_d_GW, H, Hf_sv_GW, O and Si_GW. VASP's warning from BRMIX comes once, as a charged cell's run starts from neutral atoms' densities, and is harmless there. Where mixing didn't settle, a run went on by direct minimisation, and any error from FEXCP is that first try's.", "known_errors": "Against measurements, this study's HSE06 values (r²SCAN's at metals) were off on average by 0.32 eV (28.4%) in 55 shifts of atoms at interfaces or defects (with the right sign in 50 of the 51 of 0.3 eV or more), 0.33 eV (12.1%) in 16 shifts between layers (with the right sign in 16 of the 16 of 0.3 eV or more) and 0.42 eV (42% of a typical shift of 1 eV) in 38 lines counted from another element's or from a metal's Fermi level. Our marks are 25% with nine right signs in ten for each of the first two groups, and 0.5 eV for the third. By those, the first misses. Without GeO₂'s values, whose miss led us to change Ge's PAW file, the first group was 0.29 eV (26.6%) off, and the first misses. 49 more measured values have no calculated one. A measured peak's assignment to a bonding is itself often inferred, and some were measured on another shell, as Ga's and Ge's 3d. Of the shifts in the first two groups, Si's 36 were 0.20 eV (10.8%) off; O's 12 were 0.50 eV (32.1%) off. As a test of the frozen core, HSE06's shifts between gas molecules were set against all-electron ΔSCF in PySCF: F 1s was, on average over 9 shifts, 0.05 eV (3%) off, mostly too large; Si 2p was, on average over 5 shifts, 0.26 eV (12%) too large; O 1s was, on average over 15 shifts, 0.02 eV (1%) off. In r²SCAN, a cell of twice the area moved six shifts in three clean stacks by up to 0.04 eV (4% of a shift of 1 eV), and a 4 × 4 mesh of k-points by up to 0.01. A shift between two layers includes this model's interface dipole. Its error can only be judged from the band offsets, which have the functional's own error too. In our DFT code's HSE06 its barrier for holes from amorphous HfO₂ into amorphous SiO₂, as a mean over its interfaces, is 0.54 eV (53%) under the median of 2 laboratories' measurements. Over this study's defects the size checks average 0.02, 0.03 and 0.07 eV at charges 0, ±1 and ±2 (about 9, 3 and 6% of the initial-state changes), though far-reaching forms have none. At ±3 and ±4, where few have one, the correction for the defect's images averages 0.4 eV (25%). No higher charge has one, so those are the least sure. ", "notes": ["A hole and its periodic images can pull an empty level under the filled ones, and the lowest state then has electrons in that level, which sudden photoemission need not put there. Where that happened or was likely, or the run didn't settle, the value is instead that of the state which direct minimisation reaches from the ground state's orbitals, with no empty bands, of which VASP warns. That is so in r²SCAN and PBEsol for O212 in the clean stack, O247 in the clean stack and O142 in the clean stack."], "conventions": "A shift is positive where the binding energy is higher, and counts from a layer's mean line in the clean stack: Si 2p from that of the Si₀.₇₅Ge₀.₂₅ and O 1s from that of the amorphous SiO₂ between interfaces 1 and 2. A mean line is that of the layer's regular inner atoms, with their mean initial state and the mean screening of up to three of them. A shift's initial-state part is that of the core's Kohn–Sham level in the ground state, and its final-state part is the rest, which comes from how the hole is screened. Each binding energy is calculated as a difference from the same line in a gas, and put on an absolute scale by the measured F 1s at 694.23 eV in HF (as given in Huang, J. Chem. Theory Comput., 20, 7990, 2024), Si 2p at 107.3 eV in SiH₄ (as given in Ozaki, arXiv:1607.05544, 2016) and O 1s at 539.9 eV in H₂O (as given in Huang, J. Chem. Theory Comput., 20, 7990, 2024). A shift uses no measured value. The valence edge of Si₀.₇₅Ge₀.₂₅ is its bulk's, at the layer's middle in the clean stack, in each functional's own bands, and a crystal's includes spin–orbit coupling. Its distance from this cell's last filled level is our DFT code's, with r²SCAN's for PBEsol. A measurement from the Fermi level is higher by that level's height over the edge. An IAO charge is an atom's charge in our DFT code's intrinsic atomic orbitals, in HSE06, without the hole. Atoms keep their numbers in the clean stack. A depth counts from the plane that divides two layers, which an interface's own atoms can lie on either side of. Interface 1 is the upper (001) face of Si₀.₇₅Ge₀.₂₅ under SiO₂. Interface 2 is the first interface of SiO₂ with HfO₂. Interface 3 is the second interface of SiO₂ with HfO₂. Interface 4 is the lower (001) face of Si₀.₇₅Ge₀.₂₅ under SiO₂. Added atoms follow the last. A change is an atom's binding energy with the defect, less its own in the clean stack. Places in Å count from the defect's centre, with z across the layers.", "mean_lines_of_the_clean_stack": [{"line": "Si 2p", "layer": "Si₀.₇₅Ge₀.₂₅", "inner_atoms": 48, "of_which_a_hole_counts_in_the_mean": 1, "shift_eV": "the zero", "Si 2p binding energy from the valence edge of Si₀.₇₅Ge₀.₂₅, eV": {"HSE06": 99.41, "r²SCAN": 99.54, "PBEsol": 99.83}, "standard_deviation_of_their_initial_state_shifts_in_PBEsol_eV": 0.08, "slope_of_the_layer's_initial_state_shifts_along_z_in_PBEsol_eV_per_nm": 0.04, "part of the line that is screening by the other layers, in the continuum model, eV": 0.02}, {"line": "Si 2p", "layer": "amorphous SiO₂ between interfaces 1 and 2", "inner_atoms": 9, "of_which_a_hole_counts_in_the_mean": 3, "shift_eV": {"HSE06": 3.74, "r²SCAN": 3.82, "PBEsol": 3.44}, "Si 2p binding energy from the valence edge of Si₀.₇₅Ge₀.₂₅, eV": {"HSE06": 103.14, "r²SCAN": 103.36, "PBEsol": 103.27}, "standard_deviation_of_their_initial_state_shifts_in_PBEsol_eV": 0.21, "slope_of_the_layer's_initial_state_shifts_along_z_in_PBEsol_eV_per_nm": -0.34, "part of the line that is screening by the other layers, in the continuum model, eV": -0.55}, {"line": "O 1s", "layer": "amorphous SiO₂ between interfaces 1 and 2", "inner_atoms": 14, "of_which_a_hole_counts_in_the_mean": 3, "shift_eV": "the zero", "O 1s binding energy from the valence edge of Si₀.₇₅Ge₀.₂₅, eV": {"HSE06": 532.23, "r²SCAN": 532.53, "PBEsol": 532.67}, "standard_deviation_of_their_initial_state_shifts_in_PBEsol_eV": 0.16, "slope_of_the_layer's_initial_state_shifts_along_z_in_PBEsol_eV_per_nm": -0.34, "part of the line that is screening by the other layers, in the continuum model, eV": -0.55}, {"line": "O 1s", "layer": "amorphous HfO₂", "inner_atoms": 27, "of_which_a_hole_counts_in_the_mean": 3, "shift_eV": {"HSE06": -1.34, "r²SCAN": -1.39, "PBEsol": -1.31}, "O 1s binding energy from the valence edge of Si₀.₇₅Ge₀.₂₅, eV": {"HSE06": 530.89, "r²SCAN": 531.14, "PBEsol": 531.36}, "standard_deviation_of_their_initial_state_shifts_in_PBEsol_eV": 0.23, "slope_of_the_layer's_initial_state_shifts_along_z_in_PBEsol_eV_per_nm": 0.02, "part of the line that is screening by the other layers, in the continuum model, eV": 0.01}, {"line": "Si 2p", "layer": "amorphous SiO₂ between interfaces 3 and 4", "inner_atoms": 8, "of_which_a_hole_counts_in_the_mean": 3, "shift_eV": {"HSE06": 3.93, "r²SCAN": 4.02, "PBEsol": 3.61}, "Si 2p binding energy from the valence edge of Si₀.₇₅Ge₀.₂₅, eV": {"HSE06": 103.34, "r²SCAN": 103.55, "PBEsol": 103.44}, "standard_deviation_of_their_initial_state_shifts_in_PBEsol_eV": 0.53, "slope_of_the_layer's_initial_state_shifts_along_z_in_PBEsol_eV_per_nm": -0.11, "part of the line that is screening by the other layers, in the continuum model, eV": -0.56}, {"line": "O 1s", "layer": "amorphous SiO₂ between interfaces 3 and 4", "inner_atoms": 16, "of_which_a_hole_counts_in_the_mean": 3, "shift_eV": {"HSE06": 0.05, "r²SCAN": 0.04, "PBEsol": 0.03}, "O 1s binding energy from the valence edge of Si₀.₇₅Ge₀.₂₅, eV": {"HSE06": 532.28, "r²SCAN": 532.57, "PBEsol": 532.7}, "standard_deviation_of_their_initial_state_shifts_in_PBEsol_eV": 0.33, "slope_of_the_layer's_initial_state_shifts_along_z_in_PBEsol_eV_per_nm": -0.11, "part of the line that is screening by the other layers, in the continuum model, eV": -0.55}], "the_same_atoms_in_the_clean_stack": [{"atom": "Si95", "place": "0.4 Å into the Si₀.₇₅Ge₀.₂₅ from interface 1", "bonds_angstrom": {"O106": 1.63, "O99": 1.632, "Si84": 2.345, "Si85": 2.388}, "iao_charge": 1.07, "Si 2p shift, eV": {"HSE06": 1.8, "r²SCAN": 1.83, "PBEsol": 1.62}, "parts_of_PBEsol's_shift_eV": {"initial_state": 0.91, "final_state": 0.71}}, {"atom": "Si96", "place": "0.2 Å into the Si₀.₇₅Ge₀.₂₅ from interface 1", "bonds_angstrom": {"O99": 1.627, "O107": 1.646, "Si88": 2.364, "Ge87": 2.445}, "iao_charge": 1.1, "Si 2p shift, eV": {"HSE06": 1.96, "r²SCAN": 1.99, "PBEsol": 1.77}, "parts_of_PBEsol's_shift_eV": {"initial_state": 1.16, "final_state": 0.61}}, {"atom": "O100", "place": "0.9 Å into the amorphous SiO₂ from interface 1", "bonds_angstrom": {"Si275": 1.634, "Si89": 1.644}, "bond_angles_degrees": [134], "iao_charge": -0.91, "O 1s shift, eV": {"HSE06": -0.61, "r²SCAN": -0.61, "PBEsol": -0.61}, "parts_of_PBEsol's_shift_eV": {"initial_state": -0.04, "final_state": -0.57}}], "with_the_defect": [{"charge": "0", "net_spin_moment_mu_B": 0, "Fermi levels at which our DFT code's HSE06 has it lowest of the charges that stayed at the defect, in eV over the valence edge of Si₀.₇₅Ge₀.₂₅ where that layer comes nearest, in a gap of 0.91 eV": [0.0, 0.91], "place": "0.2 Å into the Si₀.₇₅Ge₀.₂₅ from interface 1", "new_bonds_angstrom": {"Si95–F290": 1.63, "Si96–F291": 1.63}, "atoms_with_a_hole": [{"atom": "F291", "which": "added", "place": "0.4 Å into the Si₀.₇₅Ge₀.₂₅ from interface 1", "bonds_angstrom": {"Si96": 1.628}, "iao_charge": -0.55, "F 1s binding energy from the valence edge of Si₀.₇₅Ge₀.₂₅, eV": {"HSE06": 685.36, "r²SCAN": 685.71, "PBEsol": 685.8}}, {"atom": "Si95", "which": "bonded to the added F", "place": "0.4 Å into the Si₀.₇₅Ge₀.₂₅ from interface 1", "bonds_angstrom": {"O106": 1.623, "F290": 1.635, "Si84": 2.338, "Si85": 2.382}, "iao_charge": 1.09, "Si 2p shift, eV": {"HSE06": 2.26, "r²SCAN": 2.27, "PBEsol": 2.02}, "parts_of_PBEsol's_shift_eV": {"initial_state": 1.32, "final_state": 0.7}, "change_eV": {"HSE06": 0.46, "r²SCAN": 0.44, "PBEsol": 0.4}, "parts_of_PBEsol's_change_eV": {"initial_state": 0.41, "final_state": -0.01}}, {"atom": "Si96", "which": "bonded to the added F", "place": "0.3 Å into the Si₀.₇₅Ge₀.₂₅ from interface 1", "bonds_angstrom": {"F291": 1.628, "O107": 1.648, "Si88": 2.349, "Ge87": 2.432}, "iao_charge": 1.13, "Si 2p shift, eV": {"HSE06": 2.23, "r²SCAN": 2.25, "PBEsol": 2.0}, "parts_of_PBEsol's_shift_eV": {"initial_state": 1.42, "final_state": 0.58}, "change_eV": {"HSE06": 0.27, "r²SCAN": 0.25, "PBEsol": 0.24}, "parts_of_PBEsol's_change_eV": {"initial_state": 0.25, "final_state": -0.01}}, {"atom": "O100", "which": "4.7 Å from the defect's centre", "place": "1.0 Å into the amorphous SiO₂ from interface 1", "bonds_angstrom": {"Si275": 1.614, "Si89": 1.645}, "bond_angles_degrees": [138], "iao_charge": -0.91, "O 1s shift, eV": {"HSE06": -0.86, "r²SCAN": -0.85, "PBEsol": -0.83}, "parts_of_PBEsol's_shift_eV": {"initial_state": -0.36, "final_state": -0.47}, "change_eV": {"HSE06": -0.25, "r²SCAN": -0.24, "PBEsol": -0.22}, "parts_of_PBEsol's_change_eV": {"initial_state": -0.32, "final_state": 0.1}}], "near_atoms_angstrom": {"Si96": [0.75, 0.61, -0.15], "F290": [-0.95, -0.97, 0.09], "O107": [0.91, 0.28, 1.46], "Ge87": [-0.95, 1.83, -1.39], "F291": [1.77, 1.87, -0.29], "Si88": [1.82, -0.83, -1.66], "Si95": [-2.17, -1.99, -0.28], "Si175": [1.9, -0.17, 2.67], "Ge80": [0.39, -2.19, -3.01], "O106": [-2.77, -2.26, 1.2], "Si85": [-0.93, -3.59, -1.54], "Si84": [-3.72, -0.75, -1.52], "O205": [3.29, 0.65, 2.62], "Si78": [0.42, 3.21, -2.88], "Si75": [3.19, 0.52, -3.02], "O100": [3.51, 2.82, 1.18], "Si160": [-2.56, -3.04, 2.6], "Si89": [3.55, 3.45, -0.34], "Si275": [4.33, 1.74, 2.05], "Si86": [1.88, 4.55, -1.62], "Si83": [4.6, 1.94, -1.78]}, "PBEsol's initial-state changes of the near atoms' lines, with no hole, eV": {"Si96 2p": 0.25, "O107 1s": -0.01, "Ge87 2p": -0.02, "Si88 2p": -0.04, "Si95 2p": 0.41, "Si175 2p": 0.02, "Ge80 2p": 0.04, "O106 1s": 0.21, "Si85 2p": 0.1, "Si84 2p": 0.09, "O205 1s": 0.0, "Si78 2p": -0.04, "Si75 2p": -0.05, "O100 1s": -0.32, "Si160 2p": 0.09, "Si89 2p": -0.02, "Si275 2p": -0.1, "Si86 2p": -0.06, "Si83 2p": 0.01}}], "agreement_of_the_functionals_on_the_changes": {"margin": 0.1, "all methods": {"on_each_atom's_sign": {"agree": 3, "disagree": 0}, "on_each_pair's_order": {"agree": 3, "disagree": 0}}, "r²SCAN against HSE06": {"on_each_atom's_sign": {"agree": 3, "disagree": 0}, "on_each_pair's_order": {"agree": 3, "disagree": 0}, "mean_difference": -0.01, "mean_absolute_difference_as_percent_of_the_mean_size": 5.1, "mean_absolute_difference_in_changes_between_atoms_as_percent_of_their_mean_size": 4.2}, "PBEsol against HSE06": {"on_each_atom's_sign": {"agree": 3, "disagree": 0}, "on_each_pair's_order": {"agree": 3, "disagree": 0}, "mean_difference": -0.02, "mean_absolute_difference_as_percent_of_the_mean_size": 12.2, "mean_absolute_difference_in_changes_between_atoms_as_percent_of_their_mean_size": 12.7}}, "median minutes for one hole on 32 CPUs, with each functional starting from the last one's orbitals": {"PBEsol": 14.2, "r²SCAN": 10.8, "HSE06": 69.9}, "run_times": ["single points of the ground state in VASP, in PBEsol, then r²SCAN, then HSE06, 2 runs (289 to 290 atoms): 5,301 to 8,034 s each on 32 vCPUs (AMD EPYC, Intel Xeon).", "single points with a core hole in VASP, in PBEsol, then r²SCAN, then HSE06, 23 runs (289 to 290 atoms): 3,555 to 10,759 s each on 32 vCPUs (AMD EPYC, Intel Xeon).", "single points with a core hole and no empty bands in VASP, from PBEsol's ground state, in PBEsol, then r²SCAN, 3 runs (289 atoms): 1,570 to 3,064 s each on 32 vCPUs (AMD EPYC, Intel Xeon)."]}